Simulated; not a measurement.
{"formula": "Ba2Fe2N3", "space_group": "Cmce", "property": "phonon spectrum", "method": {"name": "harmonic phonons by finite displacements in r²SCAN", "program": "Our DFT code for the forces and phonopy 4.13 for the interpolation, with our own scripts for the force constants and sums", "known_error": "In our tests of r²SCAN, 11 of 136 crystals with a measured structure had an imaginary mode, and in 7 crystals whose lowest mode was at 20i to 73i cm⁻¹, VASP's lay within 9 cm⁻¹ of it."}, "notes": ["The force constants are from frozen waves at 6 distinct wavevectors, on a superlattice that is at least 11 Å across.", "The electrons are smeared by 0.15 eV, which weakens any anomaly that comes from the Fermi surface.", "The zone's boundary is listed only where a wave doubles the cell.", "The k-points can move a metal's low modes far: in our tests a denser mesh raised one by half in one metal, and made a large imaginary one real in another.", "The dispersion's lines are in the reciprocal axes of the conventional cell, and run from Γ up to the wave that doubles the primitive cell. A point with * is interpolated, which is least sure for the lowest branches, and can make a real mode imaginary.", "A negative frequency is an imaginary one.", "Wavevectors q are in the reciprocal axes of the conventional cell. After ≡ comes the shortest equivalent one.", "The remaining notes are on the crystal's structure and ground state.", "r²SCAN can give a metal moments that are too large, or that the real one lacks, and can choose the wrong order."], "caution": "Some of these results are doubtful; see the notes after them.", "values": {"has_imaginary_modes": true, "most_imaginary_frequency_cm-1": -199, "most_imaginary_at": "q = (1/2, 1/2, 0)", "highest_frequency_cm-1": 746, "optical_frequencies_at_gamma_cm-1": [53, 72, 83, 85, 89, 93, 108, 108, 123, 135, 148, 151, 155, 173, 174, 187, 198, 204, 210, 211, 227, 251, 259, 277, 285, 298, 312, 337, 355, 363, 369, 378, 385, 528, 541, 628, 724, 733, 743], "frequencies_at_zone_boundary_cm-1": {"q = (1/2, 1/2, 0)": [-199, -199, 56, 56, 63, 63, 79, 79, 86, 86, 101, 101, 112, 112, 137, 137, 158, 158, 173, 173, 187, 187, 196, 196, 264, 264, 274, 274, 298, 298, 355, 355, 363, 363, 378, 378, 515, 515, 684, 684, 740, 740], "q = (0, 0, 1/2)": [-112, -112, 43, 43, 78, 78, 83, 83, 90, 90, 91, 91, 125, 125, 147, 147, 148, 148, 172, 172, 228, 228, 231, 231, 252, 252, 264, 264, 301, 301, 328, 328, 342, 342, 391, 391, 476, 476, 547, 547, 707, 707], "q = (1, 0, 1/2)": [-89, -89, 58, 58, 74, 74, 85, 85, 91, 91, 102, 102, 138, 138, 144, 144, 146, 146, 176, 176, 209, 209, 228, 228, 247, 247, 269, 269, 317, 317, 321, 321, 350, 350, 376, 376, 479, 479, 548, 548, 709, 709], "q = (1, 0, 0) ≡ (0, 1, 0)": [40, 60, 73, 82, 83, 84, 92, 96, 97, 98, 100, 104, 118, 120, 146, 170, 176, 182, 185, 193, 196, 198, 215, 220, 236, 269, 283, 293, 294, 302, 327, 364, 365, 367, 369, 387, 530, 546, 631, 721, 734, 743], "q = (1/2, 1/2, 1/2)": [51, 51, 63, 63, 78, 78, 91, 91, 93, 93, 112, 112, 132, 132, 160, 160, 162, 162, 172, 172, 198, 198, 232, 232, 260, 260, 283, 283, 304, 304, 344, 344, 375, 375, 380, 380, 497, 497, 542, 542, 708, 708]}, "dispersion_cm-1": {"(ζ, 0, 0)": {"ζ = 0": [0, 0, 0, 53, 72, 83, 85, 89, 93, 108, 109, 123, 135, 149, 151, 155, 173, 174, 187, 198, 204, 210, 211, 227, 251, 259, 277, 285, 298, 312, 337, 355, 363, 369, 378, 385, 528, 541, 628, 724, 733, 743], "ζ = 1/2*": [-164, -97, 32, 44, 54, 72, 73, 84, 88, 96, 102, 105, 108, 119, 127, 132, 143, 162, 174, 179, 187, 201, 203, 209, 239, 245, 274, 288, 291, 308, 330, 358, 365, 368, 373, 378, 520, 527, 624, 712, 733, 743], "ζ = 1": [40, 60, 73, 82, 83, 84, 92, 96, 97, 98, 100, 104, 118, 120, 146, 170, 176, 182, 185, 193, 196, 198, 215, 220, 236, 269, 283, 293, 294, 302, 327, 364, 365, 367, 369, 387, 530, 546, 631, 721, 734, 743]}, "(0, ζ, 0)": {"ζ = 0": [0, 0, 0, 53, 72, 83, 85, 89, 93, 108, 109, 123, 135, 149, 151, 155, 173, 174, 187, 198, 204, 210, 211, 227, 251, 259, 277, 285, 298, 312, 337, 355, 363, 369, 378, 385, 528, 541, 628, 724, 733, 743], "ζ = 1/2*": [29, 29, 62, 64, 70, 83, 84, 84, 92, 104, 106, 109, 117, 133, 148, 166, 167, 178, 182, 183, 186, 190, 192, 199, 266, 267, 272, 276, 301, 304, 354, 354, 363, 371, 375, 388, 517, 528, 695, 699, 740, 740], "ζ = 1": [40, 60, 73, 82, 83, 84, 92, 96, 97, 98, 100, 104, 118, 120, 146, 170, 176, 182, 185, 193, 196, 198, 215, 220, 236, 269, 283, 293, 294, 302, 327, 364, 365, 367, 369, 387, 530, 546, 631, 721, 734, 743]}, "(0, 0, ζ)": {"ζ = 0": [0, 0, 0, 53, 72, 83, 85, 89, 93, 108, 109, 123, 135, 149, 151, 155, 173, 174, 187, 198, 204, 210, 211, 227, 251, 259, 277, 285, 298, 312, 337, 355, 363, 369, 378, 385, 528, 541, 628, 724, 733, 743], "ζ = 1/4*": [-53, -13, 28, 49, 59, 77, 81, 83, 85, 99, 101, 103, 119, 128, 138, 146, 156, 160, 174, 176, 200, 222, 225, 233, 254, 273, 275, 298, 300, 315, 336, 342, 357, 360, 362, 386, 481, 529, 568, 660, 716, 728], "ζ = 11/24*": [-114, -105, 41, 44, 78, 79, 79, 82, 88, 90, 92, 93, 123, 128, 140, 145, 148, 154, 172, 173, 214, 222, 243, 243, 250, 253, 258, 271, 302, 303, 328, 329, 340, 345, 388, 393, 469, 486, 536, 562, 707, 708], "ζ = 1/2": [-112, -112, 43, 43, 78, 78, 83, 83, 90, 90, 91, 91, 125, 125, 147, 147, 148, 148, 172, 172, 228, 228, 231, 231, 252, 252, 264, 264, 301, 301, 328, 328, 342, 342, 391, 391, 476, 476, 547, 547, 707, 707]}}, "density_of_states": {"bin_width_cm-1": 40, "percent_of_modes": [2, 11, 16, 9, 11, 6, 8, 6, 7, 8, 0, 1, 3, 2, 1, 1, 1, 3, 2], "percent_imaginary": 2.4}, "mean_frequency_cm-1": null, "zero_point_energy_meV_per_atom": null, "vibrational_entropy_J_per_K_mol_atoms": null, "isochoric_heat_capacity_J_per_K_mol_atoms": null}, "structure": {"cell": {"a": 8.535, "b": 10.407, "c": 5.754}, "sites": [["Ba", "8e", 0.25, 0.1175, 0.25], ["Fe", "8f", 0, 0.1526, 0.8394], ["N", "4a", 0, 0, 0], ["N", "8f", 0, 0.2151, 0.5476]], "relaxed_in": "r²SCAN", "starting_structure": "a calculated one from the Alexandria database"}, "ground_state": {"method": "r²SCAN", "program": "our DFT code", "energy_above_hull_meV_per_atom": 0, "magnetic_order": "antiferromagnetic"}, "notes_on_the_results": {"notes": ["The imaginary modes weren't calculated again with more k-points, although too few can make one where the bands are steep.", "There are imaginary modes at 3 of the 6 wavevectors that were calculated. The lowest calculated mode is 199i cm⁻¹ at q = (1/2, 1/2, 0). It has 74% of its kinetic energy on N and 25% on Fe. N moves furthest. So in r²SCAN the crystal would distort at 0 K, but that functional can invent such a mode in a magnetic metal. In our test it gave a stable ferromagnet (hcp Co) a mode of about 250i cm⁻¹ in two codes, where PBEsol has a real one at 266 cm⁻¹.", "The sums over the modes don't count as values, since they need every mode to be real. With every imaginary mode, which is 2.4% of all, taken as a real one of the same size, the sums over the zone give a mean frequency of 250 cm⁻¹, a zero-point energy of 46.5 meV per atom, and at 298 K an entropy of 29.1 and a heat capacity of 21.4 J/(K·mol of atoms). The lowest gap in the spectrum runs from 394 to 465 cm⁻¹.", "The forces are those of its calculated antiferromagnetic order at 0 K.", "The remaining notes are on the crystal's structure and ground state.", "The crystal's relaxation moved far from the starting structure.", "The crystal's relaxation began in space group P2_1/c with 14 atoms in the primitive cell, and ended within 0.03 Å of the higher symmetry of space group Cmce.", "Without a U, r²SCAN may turn an insulating nitride with moments into a metal: in our tests HSE06 opened a gap of over 0.3 eV in 12 of 40 such metals."]}, "run_times": {"this_property": ["Our DFT code, r²SCAN single point, 64 runs (spin-polarised): from 29 s (28 atoms, 96 k-points) to 2.1 min (56 atoms, 48 k-points) on 16 vCPUs (AMD EPYC), summing to 88 min.", "phonopy, phonon spectrum and thermal properties from given force constants (14 atoms): 2 s on 4 vCPUs (AMD EPYC).", "phonopy, phonon density of states from given force constants (14 atoms): 2 s on 4 vCPUs (AMD EPYC).", "phonopy, phonon dispersion from given force constants (14 atoms): 1 s on 4 vCPUs (AMD EPYC).", "Together these used 24 vCPU-hours."]}}